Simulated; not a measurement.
{"formula": "CaB3O3(OH)5·4H2O", "space_group": "P2_1/c", "property": "the elastic constants, and the bulk, shear and Young's moduli", "method": {"name": "small strains, starting from the crystal as relaxed in PBE+D3", "program": "our DFT code", "run_in": "PBE+D3", "as_run": ["Our DFT code strained the relaxed crystal, in PBE+D3."], "in_general": "The cell is strained slightly along each independent direction, its atoms are relaxed, and the elastic constants are read from the stresses, in the ground state's own method and magnetic order. The moduli are Hill's means for a dense polycrystal at 0 K. They say how a perfect crystal gives at first, and nothing of when it yields or breaks. Our DFT code, VASP or ABINIT gives the forces and stresses, and our own scripts fit the constants to them. Outside our DFT code they also relax the atoms, and they correct VASP's stress for its cutoff.", "caveats": ["The moduli of chains, molecules or separate atoms can depend strongly on how dispersion forces are treated. In our tests on seven such crystals, rVV10 multiplied r²SCAN's bulk modulus by 1.0 to 2.1, most in a noble gas and least in those with hydrogen bonds."]}, "notes": ["Our DFT code strained the relaxed crystal, in PBE+D3.", "The moduli of chains, molecules or separate atoms can depend strongly on how dispersion forces are treated. In our tests on seven such crystals, rVV10 multiplied r²SCAN's bulk modulus by 1.0 to 2.1, most in a noble gas and least in those with hydrogen bonds."], "values": {"bulk_modulus_in_GPa": 33, "shear_modulus_in_GPa": 19, "Young's_modulus_in_GPa": 47}, "structure": {"cell": {"a": 8.245, "b": 12.05, "c": 10.554, "beta": 114.23}, "sites": [["Ca", "4e", 0.168, 0.1293, 0.0359], ["H", "4e", 0.0245, 0.707, 0.7825], ["H", "4e", 0.1737, 0.7332, 0.0123], ["H", "4e", 0.2279, -0.0314, 0.4524], ["H", "4e", 0.1779, 0.1225, 0.5851], ["H", "4e", 0.3064, 0.0905, 0.3285], ["H", "4e", 0.3262, 0.608, 0.6391], ["H", "4e", 0.3342, 0.6099, 0.8318], ["H", "4e", 0.3689, 0.1656, 0.6032], ["H", "4e", 0.2885, 0.1178, 0.8275], ["H", "4e", 0.3549, 0.7384, 0.8144], ["H", "4e", 0.3634, 0.2184, 0.336], ["H", "4e", 0.4235, 0.6209, 0.1588], ["H", "4e", 0.5102, 0.6104, 0.5649], ["B", "4e", 0.0196, 0.5373, 0.7564], ["B", "4e", 0.1736, 0.6104, 0.4239], ["B", "4e", 0.2165, 0.572, 0.2069], ["O", "4e", -0.0048, 0.6526, 0.7068], ["O", "4e", 0.0256, 0.5311, 0.3682], ["O", "4e", 0.0998, 0.015, 0.6713], ["O", "4e", 0.0922, 0.7138, 0.4466], ["O", "4e", 0.2067, 0.5159, 0.8549], ["O", "4e", 0.2388, 0.1804, 0.5553], ["O", "4e", 0.2586, 0.632, 0.3259], ["O", "4e", 0.2951, 0.5969, 0.1159], ["O", "4e", 0.3115, 0.5646, 0.555], ["O", "4e", 0.3631, 0.1471, 0.2884], ["O", "4e", 0.3739, 0.1492, 0.9149], ["O", "4e", 0.4063, 0.6658, 0.806]], "relaxed_in": "PBE+D3", "starting_structure": "one from the Crystallography Open Database (Clark, Acta Crystallographica, 1959, doi:10.1107/S0365110X59000457), to which we added H by geometry"}, "notes_on_the_results": {"notes": ["Elastic constants in GPa (atoms relaxed under strains of about 1%, x along a and y in the plane of a and b): C₁₁ = 65.9, C₁₂ = 19.0, C₁₃ = 20.3, C₂₂ = 60.5, C₂₃ = 19.6, C₃₃ = 59.8, C₄₄ = 21.9, C₅₅ = 14.7, C₆₆ = 17.6, C₁₅ = 0.4, C₂₅ = −1.9, C₃₅ = −8.8, C₄₆ = −3.1.", "A polycrystal, by Hill's mean: bulk modulus 33.3 GPa, shear modulus 18.6 GPa, Young's modulus 47.0 GPa, Poisson's ratio 0.26."]}, "run_times": {"this_calculation": ["Our DFT code, PBE+D3 relaxation in a fixed cell for the elastic constants, 9 runs (116 atoms, 20 k-points): from 28 s (1 step) to 1.8 min (7 steps) on 16 vCPUs, summing to 12 min."]}}